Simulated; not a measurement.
{"material": "Pb(111) on PtSi(210) (MnP structure)", "family": "metal films on silicides and a germanide", "design": {"metal": "Pb(111)", "substrate": "PtSi(210)"}, "interface": "Pb(111) on PtSi(210) (MnP structure)", "metal_structure": "fcc", "model": "A clean film on a clean face, at 0 K. It is strained to a common cell with at least six of its atoms to a layer, and never to a smaller one or a multiple of that, even where the two lattices match, so it usually meets the face at many different sites. The work of adhesion is the work to part them, or twice the metal's surface energy if that is less. The contact angle follows from it by the Young–Dupré equation.", "method": "r²SCAN+rVV10 with PAW at 450 eV, in the DFT code. The learned potential PET-MAD searched for the face's reconstruction and the film's placing, and DFT relaxed the lowest that it found, with the ceramic's lower half held and the film's outer layers rigid. There is no dipole correction. Each material's crystal and surface energy, and an insulator's band edges, were calculated once beforehand, and aren't among this design's timed runs.", "check_against_measurements": {"summary": "No measurement of wetting was found for these crystals, so the values are unchecked. On insulating oxides and halides, the same method's changes were 0.73 J/m² off, against 0.84 for predicting none.", "properties": {}}, "work_of_adhesion_J_per_m2": 0.93, "work_to_part_J_per_m2": 1.41, "work_to_part_before_sides_relax_J_per_m2": 1.87, "work_to_part_by_PET_MAD_J_per_m2": 1.06, "given_back_as_sides_relax_J_per_m2": {"film": 0.38, "ceramic": 0.08}, "contact_angle_degrees": 0, "metal_surface_energy_J_per_m2": 0.47, "ceramic_surface_energy_mean_of_both_faces_J_per_m2": 1.63, "first_layer_above_highest_ceramic_atom_angstrom": 1.95, "first_layer_to_nearest_ceramic_atom": {"Pb–Si": {"least_angstrom": 2.73, "mean_angstrom": 3.06, "film_atoms": 10, "film_atoms_near_the_least": 6, "near_means_within_angstrom": 0.35}, "Pb–Pt": {"least_angstrom": 2.86, "mean_angstrom": 3.1, "film_atoms": 10, "film_atoms_near_the_least": 8, "near_means_within_angstrom": 0.35}}, "in_the_top_angstrom_of_a_cell_of_the_bare_face": "2 Si and 2 Pt", "area_angstrom2": 108.2, "film_principal_strains": [0.0414, -0.0219], "angle_as_laid_between_film_shortest_in_plane_bond_and_face_shortest_repeat_degrees": 31.6, "k_mesh": [4, 2, 1], "crystals": ["PtSi is indexed in Pnma, with a = 5.602 Å, b = 3.598 Å, c = 5.934 Å, as DFT relaxed it. It started from the Crystallography Open Database's entry 2106969, which PET-MAD relaxed first."], "structure_relaxed_by_PET_MAD": {"cell_angstrom": [[0.0, 5.934, 0.0], [-18.24, 0.0, 0.0], [0.0, 0.0, 30.149]], "elements": ["Si", "Si", "Si", "Si", "Pt", "Pt", "Pt", "Pt", "Pt", "Pt", "Pt", "Pt", "Si", "Si", "Si", "Si", "Si", "Si", "Si", "Si", "Pt", "Pt", "Pt", "Pt", "Pt", "Pt", "Pt", "Pt", "Si", "Si", "Si", "Si", "Si", "Si", "Si", "Si", "Pt", "Pt", "Pt", "Pt", "Pt", "Pt", "Pt", "Pt", "Si", "Si", "Si", "Si", "Si", "Si", "Si", "Si", "Pt", "Pt", "Pt", "Pt", "Pt", "Pt", "Pt", "Pt", "Si", "Si", "Si", "Si", "Pb", "Pb", "Pb", "Pb", "Pb", "Pb", "Pb", "Pb", "Pb", "Pb", "Pb", "Pb", "Pb", "Pb", "Pb", "Pb", "Pb", "Pb", "Pb", "Pb", "Pb", "Pb", "Pb", "Pb", "Pb", "Pb", "Pb", "Pb", "Pb", "Pb", "Pb", "Pb", "Pb", "Pb", "Pb", "Pb", "Pb", "Pb", "Pb", "Pb"], "positions_angstrom": [[-1.328, 3.705, 5.5], [-10.449, 3.705, 5.5], [-5.888, 5.193, 5.501], [-15.008, 5.193, 5.501], [-3.506, 4.781, 5.881], [-12.626, 4.781, 5.881], [-8.067, 4.117, 5.883], [-17.187, 4.117, 5.883], [-4.966, 1.045, 6.846], [-14.086, 1.045, 6.846], [-0.406, 1.92, 6.846], [-9.526, 1.92, 6.846], [-2.42, 0.64, 6.981], [-11.54, 0.64, 6.981], [-6.98, 2.326, 6.982], [-16.1, 2.326, 6.982], [-8.96, 5.568, 7.447], [-18.08, 5.568, 7.447], [-4.399, 3.331, 7.444], [-13.519, 3.331, 7.444], [-6.331, 4.703, 8.015], [-15.451, 4.703, 8.015], [-1.772, 4.196, 8.015], [-10.893, 4.196, 8.015], [-7.828, 1.145, 8.986], [-16.949, 1.145, 8.986], [-3.268, 1.822, 8.986], [-12.389, 1.822, 8.986], [-5.278, 0.489, 9.333], [-14.399, 0.489, 9.333], [-0.718, 2.478, 9.333], [-9.838, 2.478, 9.333], [-7.181, 3.416, 9.813], [-16.306, 3.412, 9.803], [-2.63, 5.494, 9.784], [-11.749, 5.492, 9.796], [-0.043, 4.798, 10.123], [-9.178, 4.777, 10.131], [-4.612, 4.129, 10.141], [-13.722, 4.118, 10.139], [-1.509, 1.179, 11.166], [-10.629, 1.178, 11.162], [-6.068, 1.765, 11.169], [-15.216, 1.758, 11.16], [-8.085, 0.423, 11.682], [-17.227, 0.421, 11.767], [-3.544, 2.516, 11.652], [-12.648, 2.526, 11.652], [-5.463, 5.374, 12.095], [-14.595, 5.36, 12.063], [-0.889, 3.511, 11.984], [-10.036, 3.544, 12.065], [-2.902, 4.788, 12.292], [-12.045, 4.818, 12.356], [-7.471, 4.091, 12.28], [-16.584, 4.071, 12.274], [-4.446, 1.154, 13.41], [-13.556, 1.14, 13.403], [-8.997, 1.855, 13.388], [-18.175, 1.883, 13.461], [-2.048, 0.624, 13.663], [-11.128, 0.668, 13.659], [-6.549, 2.391, 13.659], [-15.708, 2.268, 13.598], [-2.255, 9.472, 14.894], [-0.264, 6.325, 15.972], [-5.558, 9.391, 16.062], [-3.949, 6.38, 16.172], [-9.503, 9.32, 15.819], [-7.68, 6.287, 15.598], [-12.808, 9.474, 14.895], [-11.181, 6.372, 16.434], [-16.868, 9.476, 15.802], [-14.734, 6.204, 15.956], [-2.01, 5.473, 18.922], [-0.202, 8.442, 18.719], [-5.747, 5.496, 18.976], [-3.83, 8.457, 18.868], [-9.246, 5.491, 18.95], [-7.582, 8.414, 18.483], [-13.096, 5.487, 18.91], [-11.21, 8.566, 18.877], [-16.609, 5.54, 19.013], [-14.846, 8.449, 18.507], [-2.003, 7.685, 21.789], [-0.18, 4.718, 21.789], [-5.652, 7.685, 21.789], [-3.828, 4.718, 21.789], [-9.3, 7.685, 21.789], [-7.476, 4.718, 21.789], [-12.948, 7.685, 21.789], [-11.124, 4.718, 21.789], [-16.596, 7.685, 21.789], [-14.772, 4.718, 21.789], [-2.003, 9.663, 24.65], [-0.18, 6.696, 24.65], [-5.652, 9.663, 24.65], [-3.828, 6.696, 24.65], [-9.3, 9.663, 24.65], [-7.476, 6.696, 24.65], [-12.948, 9.663, 24.65], [-11.124, 6.696, 24.65], [-16.596, 9.663, 24.65], [-14.772, 6.696, 24.65]]}, "structure_relaxed_by_DFT": {"cell_angstrom": [[0.0, 5.934, 0.0], [-18.24, 0.0, 0.0], [0.0, 0.0, 30.149]], "elements": ["Si", "Si", "Si", "Si", "Pt", "Pt", "Pt", "Pt", "Pt", "Pt", "Pt", "Pt", "Si", "Si", "Si", "Si", "Si", "Si", "Si", "Si", "Pt", "Pt", "Pt", "Pt", "Pt", "Pt", "Pt", "Pt", "Si", "Si", "Si", "Si", "Si", "Si", "Si", "Si", "Pt", "Pt", "Pt", "Pt", "Pt", "Pt", "Pt", "Pt", "Si", "Si", "Si", "Si", "Si", "Si", "Si", "Si", "Pt", "Pt", "Pt", "Pt", "Pt", "Pt", "Pt", "Pt", "Si", "Si", "Si", "Si", "Pb", "Pb", "Pb", "Pb", "Pb", "Pb", "Pb", "Pb", "Pb", "Pb", "Pb", "Pb", "Pb", "Pb", "Pb", "Pb", "Pb", "Pb", "Pb", "Pb", "Pb", "Pb", "Pb", "Pb", "Pb", "Pb", "Pb", "Pb", "Pb", "Pb", "Pb", "Pb", "Pb", "Pb", "Pb", "Pb", "Pb", "Pb", "Pb", "Pb"], "positions_angstrom": [[-1.328, 3.705, 5.5], [-10.449, 3.705, 5.5], [-5.888, 5.193, 5.501], [-15.008, 5.193, 5.501], [-3.506, 4.781, 5.881], [-12.626, 4.781, 5.881], [-8.067, 4.117, 5.883], [-17.187, 4.117, 5.883], [-4.966, 1.045, 6.846], [-14.086, 1.045, 6.846], [-0.406, 1.92, 6.846], [-9.526, 1.92, 6.846], [-2.42, 0.64, 6.981], [-11.54, 0.64, 6.981], [-6.98, 2.326, 6.982], [-16.1, 2.326, 6.982], [-8.96, 5.568, 7.447], [-18.08, 5.568, 7.447], [-4.399, 3.331, 7.444], [-13.519, 3.331, 7.444], [-6.331, 4.703, 8.015], [-15.451, 4.703, 8.015], [-1.772, 4.196, 8.015], [-10.893, 4.196, 8.015], [-7.828, 1.145, 8.986], [-16.949, 1.145, 8.986], [-3.268, 1.822, 8.986], [-12.389, 1.822, 8.986], [-5.278, 0.489, 9.333], [-14.399, 0.489, 9.333], [-0.718, 2.478, 9.333], [-9.838, 2.478, 9.333], [-7.237, 3.422, 9.775], [-16.346, 3.417, 9.78], [-2.669, 5.488, 9.77], [-11.792, 5.489, 9.771], [-0.066, 4.8, 10.108], [-9.206, 4.779, 10.136], [-4.638, 4.136, 10.139], [-13.744, 4.127, 10.118], [-1.589, 1.198, 11.138], [-10.7, 1.196, 11.139], [-6.13, 1.794, 11.148], [-15.24, 1.761, 11.114], [-8.148, 0.46, 11.592], [-17.218, 0.408, 11.669], [-3.591, 2.526, 11.628], [-12.699, 2.534, 11.6], [-5.512, 5.384, 12.05], [-14.644, 5.351, 12.055], [-0.925, 3.532, 11.978], [-10.098, 3.557, 12.058], [-2.928, 4.792, 12.276], [-12.086, 4.822, 12.321], [-7.509, 4.129, 12.293], [-16.62, 4.057, 12.24], [-4.497, 1.15, 13.352], [-13.608, 1.153, 13.34], [-9.051, 1.842, 13.326], [-18.152, 1.843, 13.314], [-2.046, 0.615, 13.605], [-11.186, 0.644, 13.635], [-6.636, 2.38, 13.643], [-15.726, 2.318, 13.593], [-2.419, 9.287, 14.784], [-0.232, 6.211, 15.791], [-5.552, 9.04, 16.053], [-4.054, 6.017, 15.968], [-9.612, 9.078, 15.811], [-7.607, 5.66, 14.838], [-12.78, 9.399, 14.853], [-11.052, 6.039, 16.304], [-17.015, 9.333, 15.755], [-14.741, 5.979, 15.773], [-2.054, 5.354, 18.708], [-0.261, 8.331, 18.573], [-5.796, 5.359, 18.77], [-3.826, 8.26, 18.679], [-9.208, 5.393, 18.782], [-7.684, 8.338, 18.431], [-13.154, 5.454, 18.728], [-11.338, 8.454, 18.592], [-16.613, 5.433, 18.828], [-14.782, 8.372, 18.146], [-2.071, 7.53, 21.465], [-0.247, 4.563, 21.465], [-5.719, 7.53, 21.465], [-3.895, 4.563, 21.465], [-9.367, 7.53, 21.465], [-7.543, 4.563, 21.465], [-13.015, 7.53, 21.465], [-11.191, 4.563, 21.465], [-16.663, 7.53, 21.465], [-14.839, 4.563, 21.465], [-2.071, 9.508, 24.326], [-0.247, 6.541, 24.326], [-5.719, 9.508, 24.326], [-3.895, 6.541, 24.326], [-9.367, 9.508, 24.326], [-7.543, 6.541, 24.326], [-13.015, 9.508, 24.326], [-11.191, 6.541, 24.326], [-16.663, 9.508, 24.326], [-14.839, 6.541, 24.326]]}, "work_of_adhesion_is_capped": "The calculated work to part is larger than the metal's own work of cohesion, so the work of adhesion is the latter. The work to part is the interface's, and a margin of under about 0.1 J/m² doesn't settle which would break first.", "run_times": ["search of a film's placings with PET-MAD (104 atoms): 84 s on 16 vCPUs (AMD EPYC).", "r²SCAN+rVV10 relaxation of a slab, 5 runs (40 to 104 atoms): 40 to 754 s each on 16 vCPUs (AMD EPYC, Intel Xeon)."]}